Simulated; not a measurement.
{"formula": "LiCuThSe3", "space_group": "Cmcm", "property": "relaxed structure and formation energy", "method": {"name": "r²SCAN", "program": "our DFT code", "known_error": "On compounds other than oxides and halides in our tests, it missed measured formation enthalpies by 0.06 eV per atom and volumes by 1.6% on average. Its competing phases and elements may have used any of our builds. Put on one zero, their energies agreed within 0.13 meV per atom in nine of ten, but about one magnetic run in fifty ended in another state."}, "notes": ["The values with spin–orbit coupling rest on a further run, with no atom moved. All the others leave it out. In our tests on ThN and ThTe, the coupling raised the formation energy by 0.01 eV per atom in our DFT code, but by 0.06 and 0.03 in VASP.", "The hull is built from a list of measured and predicted phases of these elements, in the same method. Most of those were relaxed by a learned potential and then loosely by DFT, which in a few left the potential's cell as it was.", "In our tests the cohesive energies of 22 transition metals missed by 0.4 eV per atom on average, and a compound carries its elements' errors in proportion.", "In our tests the cohesive energies of Th to Cm missed by up to 1 eV per atom.", "A label such as Se1 counts that element's sites, in the structure's order.", "The formation energy is relative to bcc Li, fcc Cu, fcc Th and trigonal Se.", "Thorium has no stable isotope, so this crystal is radioactive.", "r²SCAN puts Cu's and Ag's filled d levels too high, so such a compound's gap is typically 0.6 to 1.1 eV too narrow, and can close."], "values": {"formation_energy_eV_per_atom": -1.393, "energy_above_hull_meV_per_atom": 38, "cohesive_energy_eV_per_atom": 4.56, "band_gap_eV": 1.68, "gap_is_direct": true, "least_direct_gap_eV": 1.68, "density_g_per_cm3": 6.19, "volume_Å3_per_atom": 24.1, "magnetic_order": "none", "formation_energy_with_spin_orbit_eV_per_atom": -1.391, "band_gap_with_spin_orbit_eV": 1.67, "least_direct_gap_with_spin_orbit_eV": 1.67, "dimensions_of_bonding": 3, "is_polar": false, "nearest_neighbours_Å": {"Cu–Se": 2.43, "Th–Se": 2.9, "Li–Se": 2.97}, "neighbours": {"Li": "6 Se (4 at 2.97 and 2 at 3.12 Å) [LiSe₆ trigonal prism]", "Cu": "4 Se (2 at 2.43 and 2 at 2.50 Å), 2 Li at 3.39 Å and 4 Th at 3.41 Å [CuSe₄ tetrahedron, angles 99 to 112°]", "Th": "6 Se (4 at 2.90 and 2 at 2.96 Å) and 4 Cu at 3.41 Å [ThSe₆ octahedron]", "Se1": "2 Cu at 2.50 Å (110° apart), 2 Th at 2.96 Å and 2 Li at 3.12 Å", "Se2": "1 Cu at 2.43 Å, 2 Th at 2.90 Å and 2 Li at 2.97 Å"}, "lowest_mixture_of_other_formulas": [{"formula": "Cu2Th3Se7", "space_group": "P6_3", "share_of_atoms": 0.667, "formation_energy_eV_per_atom": -1.59, "structure_is_by_analogy": true}, {"formula": "Li2Se", "space_group": "Fm-3m", "share_of_atoms": 0.25, "formation_energy_eV_per_atom": -1.429, "structure_is_from": "the Materials Project"}, {"formula": "Cu3Se2", "space_group": "P-42_1m", "share_of_atoms": 0.069, "formation_energy_eV_per_atom": -0.191, "structure_is_from": "the Materials Project"}, {"formula": "Cu", "share_of_atoms": 0.014}], "energy_above_that_mixture_meV_per_atom": 38}, "structure": {"cell": {"a": 4.078, "b": 13.017, "c": 10.896}, "sites": [["Li", "4c", 0, 0.2292, 0.25], ["Cu", "4c", 0, 0.5214, 0.25], ["Th", "4a", 0, 0, 0], ["Se", "4c", 0, 0.9107, 0.25], ["Se", "8f", 0, 0.3571, 0.5811]], "relaxed_in": "r²SCAN", "before_relaxation": {"source": "a calculated one from the Open Quantum Materials Database", "space_group": "Cmcm", "cell": {"a": 4.067, "b": 12.799, "c": 10.89}, "sites": [["Li", "4c", 0, 0.2381, 0.25], ["Cu", "4c", 0, 0.5219, 0.25], ["Th", "4a", 0, 0, 0], ["Se", "4c", 0, 0.9073, 0.25], ["Se", "8f", 0, 0.3536, 0.5802]]}}, "notes_on_the_results": {"notes": ["DFT reaches this structure both by itself and after a learned potential has taken the relaxation's first steps. No distortion of lower symmetry was looked for, except any that an order of spins or orbitals brings, so the crystal may be unstable against one.", "Through its 6 Se, Li shares faces with 2 Li, edges with 3 Cu and 2 Th, and corners with 2 Cu and 8 Th. Through its 4 Se, Cu shares edges with 3 Li and 4 Th, and corners with 2 Li and 2 Cu (Cu–Se–Cu 110°). Through its 6 Se, Th shares edges with 2 Li, 4 Cu and 2 Th, and corners with 8 Li and 2 Th (Th–Se–Th 134°).", "Another structure of this formula, one from our own calculations in space group Cmcm too but with its atoms arranged differently, lies 35 meV per atom below the crystal. That structure has a formation energy of −1.428 eV per atom and 21.1 Å³ per atom, and is listed with 12 atoms in its primitive cell. On its own mesh of k-points, that structure's gap is 1.1 eV in r²SCAN.", "No moments survive from a start with parallel spins.", "The band gap is direct, at the zone-boundary point k = (0, 1, 0). Here k is in the reciprocal axes of the conventional cell."]}, "run_times": {"relaxation_and_ground_state": ["The learned potential PET-MAD, first guess at the structure, which DFT may not use (12 atoms): 9 s on 4 vCPUs (Intel Xeon).", "Our DFT code, r²SCAN single point, 3 runs (12 atoms): from 14 s (24 k-points) to 32 s (48 k-points, spin-polarised) on 4 vCPUs (Intel Xeon), summing to 77 s.", "Our DFT code, r²SCAN relaxation, 3 runs (12 atoms): from 12 s (24 k-points, 3 steps) to 34 s (48 k-points, 9 steps) on 4 vCPUs (AMD EPYC), summing to 63 s.", "Our DFT code, r²SCAN relaxation (12 atoms, 162 k-points, 2 steps): 4 s on 16 vCPUs (AMD EPYC).", "Our DFT code, r²SCAN single point with band energies, 2 runs (12 atoms, 48 k-points): 18 s (bands at 4 k-points) and 31 s (bands at 52 k-points) on 4 vCPUs (Intel Xeon).", "Our DFT code, r²SCAN+SOC single point with band energies (12 atoms, 24 k-points, bands at 8 k-points): 6 s on 16 vCPUs (AMD EPYC).", "Together these used 16 vCPU-minutes."]}}